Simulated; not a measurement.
{"formula": "Ge3N4", "space_group": "Fd-3m", "property": "an insulator's quasiparticle gap, as photoemission measures it", "method": {"name": "a repeat of G₀W₀, starting from the crystal as relaxed in r²SCAN", "program": "VASP 6.6.1", "settings": {"start": "r²SCAN"}, "as_run": ["G₀W₀ was repeated only on a coarser k-mesh and with the smaller bases, with no estimate of the repeat's own error. The corrections for finer meshes and for the largest basis are our DFT code's in both results, and are unchecked."], "by_quantity": ["band gap, least direct gap: G₀W₀ from r²SCAN"], "the_first_calculation_in_general": "One step of many-body perturbation theory corrects a starting functional's band edges for screened exchange and correlation. Excitons, phonons and spin–orbit coupling, which usually lower absorption edges, are left out. Started from r²SCAN it averaged 0.1 eV above 24 simple solids' measured gaps, and started from HSE06 0.3, scattering by 0.2. From r²SCAN, shallow filled d levels left gaps too narrow, by 1.4 eV in CuCl and 0.5 in ZnO, probably partly because our basis is incomplete. Our DFT code calculates the quasiparticle levels. Our own scripts extrapolate them in plane waves and k-points, interpolate the corrections onto the crystal's denser bands, and for heavy atoms may estimate spin–orbit coupling from its effect in r²SCAN."}, "notes": ["VASP repeated G₀W₀ from r²SCAN on the ground state's structure, with its own PAW files, on 16 k-points. VASP also repeated the runs that extrapolate the basis, up to a cutoff of 165 eV in the screening, on a coarse mesh. The corrections for finer meshes and higher cutoffs are our DFT code's."], "caution": "Some of these results are doubtful; see the notes after them.", "values": {"band_gap_by_G₀W₀_from_r²SCAN_in_eV": 3.61, "least_direct_gap_by_G₀W₀_from_r²SCAN_in_eV": 3.68, "excess_of_the_least_direct_gap_over_the_band_gap_by_G₀W₀_from_r²SCAN_in_eV": 0.07}, "structure": {"origin_choice": 2, "cell": {"a": 8.215}, "sites": [["Ge", "8a", 0.125, 0.125, 0.125], ["Ge", "16d", 0.5, 0.5, 0.5], ["N", "32e", 0.2581, 0.2581, 0.2581]], "relaxed_in": "r²SCAN", "starting_structure": "a calculated one from the Materials Project"}, "notes_on_the_results": {"notes": ["Band gap by G₀W₀: 3.61 eV with VASP's runs in place of those of our DFT code, against 3.60 from our DFT code alone. The least direct gap is 3.68 eV, against 3.66.", "G₀W₀ was repeated only on a coarser k-mesh and with the smaller bases, with no estimate of the repeat's own error. The corrections for finer meshes and for the largest basis are our DFT code's in both results, and are unchecked."]}, "run_times": {"this_calculation": ["VASP, G₀W₀@r²SCAN quasiparticle energies with their ground state, 4 runs (14 atoms): from 89 s (4 k-points, 432 bands, 105 eV screening cutoff) to 7.0 min (16 k-points, 400 bands, 100 eV screening cutoff) on 16 vCPUs, summing to 14 min."]}}